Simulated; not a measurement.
{"formula": "C17H16BrNO3S", "space_group": "P-1", "property": "relaxed structure and formation energy", "method": {"name": "r²SCAN+rVV10", "program": "dft", "known_error": "On molecular and organic crystals with hydrogen in our tests, none with a Hubbard U, it put 14 formation energies 0.1 eV per atom below their measured enthalpies, and made volumes 5% too small, on average. Its competing phases and elements may have used any of our builds. Put on one zero, their energies agreed within 0.13 meV per atom in nine of ten, but about one magnetic run in fifty ended in another state."}, "notes": ["The hull is built from a list of measured and predicted phases of these elements, in the same method. Most of those were relaxed by a learned potential and then loosely by DFT, which in a few left the potential's cell as it was.", "The formation energy leaves out zero-point energy, which matters with so much hydrogen.", "The cohesive energy is relative to free atoms, and not to free molecules.", "An organic compound can lie far above the hull and still keep, since its bonds change only over high barriers.", "The groups are judged by their atoms' distances, and leave out bonds to metals.", "A label such as C1 counts that element's sites, in the structure's order.", "The formation energy is relative to graphite, H₂ molecules, O₂ molecules, N₂ molecules, orthorhombic S₈ and solid Br₂.", "Our list of phases has no other structure of this formula, so none was compared.", "In a crystal of molecules, the gap in r²SCAN+rVV10 was typically 35 to 45% narrower than by G₀W₀ in our tests."], "structure": {"cell": {"a": 8.066, "b": 8.732, "c": 12.279, "alpha": 96.3, "beta": 90.48, "gamma": 116.67}, "sites": [["C", "2i", 0.0281, 0.3161, 0.1535], ["C", "2i", 0.0326, 0.4777, 0.1752], ["C", "2i", 0.0632, 0.961, 0.2761], ["C", "2i", 0.1214, 0.2097, 0.4018], ["C", "2i", 0.1353, 0.2846, 0.0739], ["C", "2i", 0.142, 0.3699, 0.4491], ["C", "2i", 0.1476, 0.6095, 0.1173], ["C", "2i", 0.169, 0.9576, 0.3812], ["C", "2i", 0.2055, 0.1233, 0.451], ["C", "2i", 0.2508, 0.4188, 0.0179], ["C", "2i", 0.248, 0.4425, 0.5486], ["C", "2i", 0.26, 0.5834, 0.0393], ["C", "2i", 0.3091, 0.194, 0.5499], ["C", "2i", 0.3284, 0.3538, 0.5976], ["C", "2i", 0.346, 0.9553, 0.3378], ["C", "2i", 0.3706, 0.0453, 0.2357], ["C", "2i", 0.387, 0.7294, 0.9804], ["H", "2i", 0.0564, 0.502, 0.7653], ["H", "2i", 0.0661, 0.1541, 0.7504], ["H", "2i", 0.0785, 0.4382, 0.4108], ["H", "2i", 0.0872, 0.8452, 0.4226], ["H", "2i", 0.129, 0.1576, 0.0567], ["H", "2i", 0.1471, 0.734, 0.1309], ["H", "2i", 0.2668, 0.5673, 0.5873], ["H", "2i", 0.3326, 0.3943, 0.955], ["H", "2i", 0.3369, 0.8265, 0.9793], ["H", "2i", 0.3247, 0.8227, 0.3163], ["H", "2i", 0.3726, 0.127, 0.5898], ["H", "2i", 0.3997, 0.6838, 0.8961], ["H", "2i", 0.4389, 0.1859, 0.2559], ["H", "2i", 0.4456, 0.0083, 0.1734], ["H", "2i", 0.4649, 0.0238, 0.3972], ["H", "2i", 0.5266, 0.794, 0.0216], ["O", "2i", 0.1838, 0.9874, 0.1901], ["O", "2i", 0.2151, 0.0073, 0.8486], ["O", "2i", 0.2179, 0.7869, 0.7019], ["N", "2i", 0.0212, 0.1081, 0.3049], ["S", "2i", 0.1171, 0.8517, 0.7738], ["Br", "2i", 0.471, 0.4504, 0.7337]], "relaxed_in": "r²SCAN+rVV10", "before_relaxation": {"source": "a measured one from the Crystallography Open Database", "space_group": "P-1", "cell": {"a": 8.293, "b": 8.83, "c": 12.472, "alpha": 95.86, "beta": 90.75, "gamma": 116.82}, "sites": [["C", "2i", 0.0353, 0.315, 0.1562], ["C", "2i", 0.0447, 0.475, 0.1768], ["C", "2i", 0.0751, 0.9686, 0.2809], ["C", "2i", 0.1288, 0.2147, 0.4041], ["C", "2i", 0.1324, 0.2817, 0.076], ["C", "2i", 0.1472, 0.3692, 0.4509], ["C", "2i", 0.1535, 0.6024, 0.1194], ["C", "2i", 0.1759, 0.966, 0.384], ["C", "2i", 0.2107, 0.1278, 0.453], ["C", "2i", 0.2436, 0.4138, 0.0191], ["C", "2i", 0.2493, 0.4408, 0.5492], ["C", "2i", 0.2574, 0.5762, 0.0408], ["C", "2i", 0.3078, 0.198, 0.5493], ["C", "2i", 0.327, 0.3534, 0.5973], ["C", "2i", 0.3494, 0.9651, 0.343], ["C", "2i", 0.3723, 0.0499, 0.2443], ["C", "2i", 0.3811, 0.7196, 0.9824], ["H", "2i", 0.023, 0.5039, 0.7702], ["H", "2i", 0.0368, 0.1384, 0.7357], ["H", "2i", 0.0926, 0.4257, 0.4178], ["H", "2i", 0.1044, 0.865, 0.42], ["H", "2i", 0.1235, 0.1728, 0.0604], ["H", "2i", 0.1579, 0.7098, 0.1334], ["H", "2i", 0.2649, 0.5464, 0.5819], ["H", "2i", 0.3102, 0.3927, 0.9654], ["H", "2i", 0.3331, 0.7997, 0.9786], ["H", "2i", 0.3341, 0.8494, 0.3266], ["H", "2i", 0.3614, 0.1411, 0.5828], ["H", "2i", 0.3914, 0.6754, 0.9106], ["H", "2i", 0.4323, 0.1732, 0.2619], ["H", "2i", 0.4435, 0.0173, 0.1947], ["H", "2i", 0.4516, 0.0289, 0.3953], ["H", "2i", 0.4985, 0.776, 0.0203], ["O", "2i", 0.1917, 0.9923, 0.1975], ["O", "2i", 0.199, 0.0021, 0.8415], ["O", "2i", 0.1986, 0.7857, 0.7], ["N", "2i", 0.0346, 0.1135, 0.307], ["S", "2i", 0.1026, 0.8494, 0.7697], ["Br", "2i", 0.4608, 0.445, 0.7314]]}}, "values": {"formation_energy_eV_per_atom": -0.147, "energy_above_hull_meV_per_atom": 241, "cohesive_energy_eV_per_atom": 4.93, "band_gap_eV": 3.36, "gap_is_direct": true, "least_direct_gap_eV": 3.36, "density_g_per_cm3": 1.71, "volume_Å3_per_atom": 9.83, "magnetic_order": "none", "covalent_groups_of_non_metals_per_formula_unit": {"C17H16BrNO3S": 1}, "dimensions_of_bonding": 0, "is_polar": false, "nearest_neighbours_Å": {"C–H": 1.08, "C–C": 1.38, "C–N": 1.4, "C–O": 1.41, "O–S": 1.44, "C–Br": 1.9}, "neighbours": {"C1": "2 C at 1.39 and 1.40 Å (121° apart) and 1 S at 1.75 Å", "C2, C5, C6, C7, C10, C11 and C13": "1 H at 1.08 Å and 2 C at 1.38 to 1.40 Å (C–C–C 118 to 121°)", "C3": "1 H at 1.09 Å, 1 O at 1.41 Å, 1 N at 1.48 Å and 1 C at 1.55 Å", "C4": "2 C at 1.39 and 1.40 Å and 1 N at 1.40 Å", "C8": "1 H at 1.09 Å and 3 C (1 at 1.50, 1 at 1.54 and 1 at 1.55 Å)", "C9 and C12": "3 C at 1.38 to 1.50 Å", "C14": "2 C at 1.39 Å (122° apart) and 1 Br at 1.90 Å", "C15": "2 H at 1.09 Å (109° apart) and 2 C at 1.52 and 1.54 Å (C–C–C 102°)", "C16": "2 H at 1.09 Å (109° apart), 1 O at 1.44 Å and 1 C at 1.52 Å (O–C–C 104°)", "C17": "3 H at 1.09 Å and 1 C at 1.50 Å", "H1, H2, H3, H4, H5, H6, H7, H8, H9, H10, H11, H12, H13, H14, H15 and H16": "1 C at 1.08 to 1.09 Å", "O1": "2 C at 1.41 and 1.44 Å (109° apart)", "O2 and O3": "1 S at 1.44 Å", "N": "2 C at 1.40 and 1.48 Å (111° apart) and 1 S at 1.65 Å", "S": "2 O at 1.44 Å (120° apart), 1 N at 1.65 Å and 1 C at 1.75 Å", "Br": "1 C at 1.90 Å"}, "lowest_mixture_of_other_formulas": [{"formula": "C", "share_of_atoms": 0.397}, {"formula": "H2O", "space_group": "R-3", "share_of_atoms": 0.231, "formation_energy_eV_per_atom": -1.067, "structure_is_from": "the Materials Project"}, {"formula": "CH4", "space_group": "I-43m", "share_of_atoms": 0.192, "formation_energy_eV_per_atom": -0.258, "structure_is_from": "the Materials Project"}, {"formula": "NH4Br", "space_group": "P-43m", "share_of_atoms": 0.154, "formation_energy_eV_per_atom": -0.6, "structure_is_from": "the Materials Project"}, {"formula": "S", "share_of_atoms": 0.026}], "energy_above_that_mixture_meV_per_atom": 241}, "measured": ["Measured at an unlisted temperature: a = 8.293 Å, b = 8.830 Å, c = 12.472 Å, α = 95.86°, β = 90.75° and γ = 116.82° (Wu et al., Green Chemistry, 2022; COD 7245329). The relaxed volume is 5.2% smaller. In the measured cell, the relaxed fractional coordinates put every atom but H within 0.16 Å of its measured place, and every H within 0.30 Å. A measured place of H is often rough, above all where it was found with X-rays, which hardly see H and put it too near the atom that it is bonded to."], "notes_on_the_results": {"notes": ["DFT reaches this structure both by itself and after a learned potential has taken the relaxation's first steps. No distortion of lower symmetry was looked for, except any that an order of spins or orbitals brings, so the crystal may be unstable against one.", "Its volume ends 5% smaller than in the measured structure from which it began. The calculation leaves out thermal and zero-point expansion.", "The strongest bonds, judged by their lengths, form separate C₁₇H₁₆O₃NSBr groups, and the shortest contact between those is H–O at 2.14 Å. Between atoms other than H it is C–O at 3.02 Å.", "No moments survive from a start with parallel spins.", "The band gap is direct, at the zone-boundary point k = (0, 0, 0.5). The conduction bands are as low at the zone-boundary point k = (0.5, 0, −0.5), to within 0.01 eV. Here k is in the reciprocal axes of the conventional cell."]}, "run_times": {"relaxation_and_ground_state": ["The learned potential PET-MAD, first guess at the structure, which DFT may not use (78 atoms): 97 s on 4 vCPUs (AMD EPYC).", "r²SCAN+rVV10 single point, 2 runs (78 atoms, 18 k-points, spin-polarised): 17 to 20 s each on 16 vCPUs (AMD EPYC).", "r²SCAN+rVV10 relaxation, 4 runs (78 atoms): from 20 s (12 k-points, 11 steps) to 38 s (18 k-points, 14 steps) on 16 vCPUs (AMD EPYC), summing to 1.7 min.", "r²SCAN+rVV10 single point with band energies, 2 runs (78 atoms, 18 k-points): 38 s (bands at 96 k-points) and 40 s (bands at 45 k-points) on 16 vCPUs (AMD EPYC).", "Together these used 65 vCPU-minutes."]}}